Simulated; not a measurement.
{"formula": "RbKPaBr6", "space_group": "P-31c", "property": "relaxed structure and formation energy", "method": {"name": "r²SCAN+rVV10", "program": "dft", "known_error": "On compounds of Pa to Cm in our tests, with or without rVV10, it missed over 50 measured formation enthalpies by 0.07 to 0.08 eV per atom and 147 volumes by 2.2% on average. Its competing phases and elements may have used any of our builds. Put on one zero, their energies agreed within 0.13 meV per atom in nine of ten, but about one magnetic run in fifty ended in another state."}, "notes": ["A learned potential took the relaxation's first steps, and DFT finished it. No distortion of lower symmetry was looked for, except any that an order of spins or orbitals brings, so the crystal may be unstable against one.", "The values with spin–orbit coupling rest on a further run, with no atom moved and the spins started along c. All the others leave it out. With Pa to Cm we haven't tested the coupling's effect on the formation energy against measurement, and it can differ much between functionals and between programs.", "The hull is built from a list of measured and predicted phases of these elements, in the same method. Most of those were relaxed by a learned potential and then loosely by DFT, which in a few left the potential's cell as it was.", "In our tests the cohesive energies of Th to Cm missed by up to 1 eV per atom.", "Our list of phases has no other structure of this formula, so none was compared.", "Few compounds of Pa have been made, so a missing competing phase is likelier than usual.", "A partly filled 5f shell has several states in r²SCAN, and a calculation can end in one that is up to 0.1 eV per atom above the lowest, with another gap and another ranking of the magnetic orders.", "The moments on protactinium are the spins alone, without the orbital moment, which opposes the spin and is usually as large or larger. The real moments on protactinium, and their order, may be quite different, or they may vanish.", "Protactinium has no stable isotope, so this crystal is radioactive.", "With spin–orbit coupling a gap in r²SCAN+rVV10 is usually too narrow, so it needn't be nearer the real one than the gap without.", "r²SCAN+rVV10 can choose the wrong magnetic order, or give one to a crystal that really has none."], "caution": "Some of these results are doubtful; see the notes after them.", "values": {"formation_energy_eV_per_atom": -1.841, "energy_above_hull_meV_per_atom": 43, "cohesive_energy_eV_per_atom": 3.79, "band_gap_eV": 1.29, "gap_is_direct": true, "least_direct_gap_eV": 1.29, "density_g_per_cm3": 3.79, "volume_Å3_per_atom": 40.64, "magnetic_order": "ferromagnetic", "kind_of_order_is_decided_in_this_method": false, "net_moment_μB_per_formula_unit": 1.0, "formation_energy_with_spin_orbit_eV_per_atom": -1.838, "band_gap_with_spin_orbit_eV": 1.04, "dimensions_of_bonding": 3, "is_polar": false, "nearest_neighbours_Å": {"Pa–Br": 2.81, "K–Br": 3.26, "Rb–Br": 3.39}, "neighbours": {"Rb": "6 Br at 3.39 Å [RbBr₆ octahedron, angles 82 to 98°]", "K": "6 Br at 3.26 Å [KBr₆ octahedron, angles 73 to 98°]", "Pa": "6 Br at 2.81 Å [PaBr₆ octahedron]", "Br": "1 Pa at 2.81 Å, 1 K at 3.26 Å and 1 Rb at 3.39 Å"}, "lowest_mixture_of_other_formulas": [{"formula": "K2PaBr6", "space_group": "P2_1/c", "share_of_atoms": 0.5, "formation_energy_eV_per_atom": -1.873, "structure_is_from": "Alexandria"}, {"formula": "Rb2PaBr6", "space_group": "P2_1/c", "share_of_atoms": 0.5, "formation_energy_eV_per_atom": -1.897, "structure_is_from": "Alexandria"}], "energy_above_that_mixture_meV_per_atom": 43}, "structure": {"cell": {"a": 8.044, "c": 13.056}, "sites": [["Rb", "2b", 0, 0, 0], ["K", "2c", "1/3", "2/3", 0.25], ["Pa", "2d", "2/3", "1/3", 0.25], ["Br", "12i", 0.0424, 0.3867, 0.6266]], "relaxed_in": "r²SCAN+rVV10", "before_relaxation": {"source": "a calculated one from the Alexandria database", "space_group": "P-31c", "cell": {"a": 8.166, "c": 14.035}, "sites": [["Rb", "2b", 0, 0, 0], ["K", "2c", "1/3", "2/3", 0.25], ["Pa", "2d", "2/3", "1/3", 0.25], ["Br", "12i", 0.0478, 0.3875, 0.6344]]}}, "notes_on_the_results": {"notes": ["The formation energy is relative to bcc Rb, bcc K, tetragonal Pa and solid Br₂.", "The magnetic order is undecided, since the lowest states are too close to rank with confidence. The spins lie 8.0 Å or more apart and hardly couple, so they would be paramagnetic at all but the lowest temperatures.", "The band gap is direct, at a point near k = (0.22, 0.22, 0.41). Both edges of the gap belong to the majority spin. The valence bands are as high at Γ, to within 0.01 eV. r²SCAN puts the filled 5f levels of protactinium too high and the empty ones too low, so the real gap may be much wider than r²SCAN's, as it was by 1.5 to 2 eV in our tests of three dioxides. Here k is in the reciprocal axes of the conventional cell."]}, "run_times": {"relaxation_and_ground_state": ["The learned potential PET-MAD, first guess at the structure, which DFT may not use (18 atoms): 19 s on 4 vCPUs (AMD EPYC).", "r²SCAN+rVV10 single point, 4 runs (18 atoms): from 19 s (12 k-points, light settings) to 39 s (12 k-points, spin-polarised, light settings) on 4 vCPUs (Intel Xeon), summing to 2.1 min.", "r²SCAN+rVV10 single point, 9 runs (spin-polarised, light settings): from 7 s (18 atoms, 32 k-points) to 50 s (36 atoms, 16 k-points) on 16 vCPUs (Intel Xeon), summing to 4.0 min.", "r²SCAN+rVV10 relaxation, 3 runs (18 atoms, spin-polarised): from 26 s to 45 s (both of those: 75 k-points, 2 steps) on 16 vCPUs (Intel Xeon), summing to 1.7 min.", "r²SCAN+rVV10 single point with band energies, 3 runs (18 atoms, spin-polarised): from 21 s (75 k-points, bands at 15 k-points) to 50 s (75 k-points, bands at 34 k-points) on 16 vCPUs (Intel Xeon), summing to 96 s.", "r²SCAN+rVV10+SOC single point with band energies, 2 runs (18 atoms, 12 k-points): 32 s (bands at 11 k-points) and 68 s (with a search for the band edges over many further k-points) on 16 vCPUs (Intel Xeon).", "Together these used 2.6 vCPU-hours."]}}